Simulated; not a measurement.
{"formula": "Ca2MgWO6", "space_group": "P2_1/c", "property": "point defect", "of": {"defect": "Mg on Ca's site"}, "method": {"name": "DD-RSH-CAM supercell at one k-point, with the atoms held where r²SCAN left them after a search in PBEsol, and corrected for its size", "program": "VASP 6.6.1, with our DFT code for the band gap and the permittivities, and pydefect 0.10.1 for the correction", "known_error": "This sort of defect wasn't checked systematically, but donors' levels deeper than 0.1 eV were 0.4 eV from measured ones on average, and anion vacancies' 0.2 eV."}, "notes": ["Charges from +2 to −2 were calculated, in a supercell of 80 atoms whose images lie 10.8 Å apart. There, at one mean-value k-point, away from Γ, VASP relaxed 17 defect structures with PBEsol, and then, with r²SCAN, the best at each charge that the defect held. A relaxation stops, often at its first step in the second functional, once it is predicted to gain under 4 meV more in the first or 8 meV in the second, and that gain is counted. One that runs out of steps may have up to 50 meV left. The size correction (after Kumagai and Oba) uses a static permittivity of 18 to 21 by axis.", "An electron that might trap itself beside it wasn't sought. This Mg has no valence electron left to give once the defect's charge is 0, so at +2 the further holes are on the host's atoms. Only the nearest neighbours are listed, so longer bonds may be left out.", "The remaining notes are on the crystal's structure and ground state.", "In a wide-gap oxide of Ti, V, Nb, Ta, Mo or W, the gap in r²SCAN is typically 0 to 15% below the measured edge of absorption, by our tests."], "caution": "Some of these results are doubtful; see the notes after them.", "values": {"host_band_gap_eV": 6.15, "stable_charges": null, "transition_levels": [{"charges": "+2/0", "above_valence_band_eV": null, "below_conduction_band_eV": null}, {"charges": "0/-1", "above_valence_band_eV": 5.68, "below_conduction_band_eV": 0.48}]}, "structure": {"cell": {"a": 5.402, "b": 5.556, "c": 9.396, "beta": 124.95}, "sites": [["Ca", "4e", 0.2362, 0.0509, 0.7478], ["Mg", "2a", 0, 0, 0], ["W", "2d", 0.5, 0, 0.5], ["O", "4e", 0.17, 0.1953, 0.4563], ["O", "4e", 0.2589, 0.7162, 0.4509], ["O", "4e", 0.3483, 0.0276, 0.2595]], "relaxed_in": "r²SCAN", "starting_structure": "a measured one from the Crystallography Open Database"}, "ground_state": {"method": "r²SCAN", "program": "our DFT code", "energy_above_hull_meV_per_atom": 0, "magnetic_order": "none"}, "notes_on_the_results": {"notes": ["VASP then ran DD-RSH-CAM on four of the defect's structures and on the perfect cell, with the atoms held. Those are the states that were stable in r²SCAN or might become so, and the hybrid hasn't tested any other charge. The valence-band top is the perfect cell's highest level, moved by r²SCAN's step from its k-point to the true top, and the gap of 6.2 eV is DD-RSH-CAM's by our DFT code. These values leave out spin–orbit coupling, which narrows the ground state's gap by 0.08 eV. DD-RSH-CAM's share of exact exchange falls from 100% at short range to 24% at long range, which is the inverse of the crystal's electronic permittivity, and is half way between at 0.3 Å. Where a band edge is made of d levels whose shell isn't full, DD-RSH-CAM's gap can be far too wide: by 1 to 3 eV in the monoxides from MnO to NiO (Liu et al., 2020, J. Phys.: Condens. Matter 32, 015502). In our tests it is 0.7 eV too wide in TiO₂, whose shell is empty, and in LiCoO₂, whose cobalt has no moment, it is 6.5 eV where HSE06 gives 4.2.", "The study in r²SCAN has these doubts. A hole traps itself beside it by 0.98 eV, and in the perfect crystal by 0.85 eV, so the defect hardly binds it, and the energy and levels at a charge of +1 aren't counted. Whether a charge more positive than 0 is stable isn't known, since that turns on an energy that this method can't give. The hybrid ran only on its structures, so a level beside a charge of +1 isn't settled here either.", "As the Fermi level rises through the gap, the defect's charge seems to go from +2 to 0, then −1. (+2/0) isn't settled, and came out 1.84 eV above the valence-band top and 4.31 eV below the conduction-band bottom. It takes more than one electron at once, but there the charge +1 lies 0.03 eV higher, so near that a negative U isn't shown. (0/−1) lies 5.68 eV above the valence-band top and 0.48 eV below the conduction-band bottom.", "Counting from the valence-band top, the study from r²SCAN's energies, in HSE06's gap of 4.8 eV, has (+2/+1) unsettled at 0.38 eV; (+1/0) at 0.98 eV. That puts (+1/0) 3.87 eV below HSE06's conduction-band bottom. That study's energy at a charge of +1 isn't plain r²SCAN's, whose self-interaction tends to spread a carrier. The trapped hole's energy is taken from its orbital, as calculated in the same structure without that carrier. Not all of that study's levels are settled.", "At a charge of 0, it has 6 O at 2.07 to 2.79 Å, where Ca had 8 O at 2.33 to 2.73 Å (of which 2 O are now 2.85 Å away). At a charge of −1, with one unpaired electron and 62% of the atoms' spin on one W, it has 6 O at 2.05 to 2.78 Å, where Ca had 8 O at 2.33 to 2.73 Å (of which 2 O are now 2.84 Å away). At a charge of +2, it has 6 O at 2.07 to 2.85 Å, where Ca had 8 O at 2.33 to 2.73 Å (of which 2 O are now 2.66 to 2.99 Å away), and lies 0.5 Å off the site, and one O atom has moved 1.3 Å off its site, and two O have formed a bond of 1.51 Å.", "At a charge of −1, DD-RSH-CAM leaves a force of 1.6 eV/Å, net of any in the perfect cell, on an atom, so that state might gain up to some tenths of an eV by relaxing. With self-interaction taken out, the study in r²SCAN traps a hole 0.98 eV from the valence-band top, at a charge of +1. Methods can differ by half an eV or more on such a carrier, even on one structure.", "In the study in r²SCAN, the last electron at a charge of −1 is bound hardly more deeply, if at all, than one that traps itself in the perfect crystal, which gains 0.54 eV with its self-interaction avoided. So it may belong or pass to the host, and that charge may not be stable."]}, "run_times": {"this_property": ["Our DFT code, r²SCAN DFPT permittivity and Born charges with their ground state (20 atoms, 36 k-points, further k-points of its own for the field's response): 21 s on 16 vCPUs (AMD EPYC).", "Our DFT code, RPA@r²SCAN dielectric matrix at one q-point with its ground state (20 atoms, 2 k-points, 964 empty bands, 150 eV screening cutoff): 19 s on 16 vCPUs (AMD EPYC).", "Our DFT code, DD-RSH-CAM single point (20 atoms, 24 k-points): 52 s on 16 vCPUs (AMD EPYC).", "Our DFT code, DD-RSH-CAM's screened stand-in single point with band energies (20 atoms, 24 k-points, bands at 4 k-points): 85 s on 16 vCPUs (AMD EPYC).", "Our DFT code, r²SCAN single point (20 atoms, 36 k-points): 10 s on 4 vCPUs (AMD EPYC).", "Our DFT code, HSE06 single point with band energies (20 atoms, 24 k-points, bands at 4 k-points): 66 s on 16 vCPUs (AMD EPYC).", "Our DFT code, r²SCAN single point with band energies (20 atoms, 90 k-points, bands at 4 k-points): 12 s on 4 vCPUs (AMD EPYC).", "Our DFT code, r²SCAN DFPT Γ-point phonons, permittivity and Born charges with their ground state (20 atoms, 36 k-points, further k-points of its own for the field's response): 56 s on 16 vCPUs (AMD EPYC).", "pydefect, finite-size charge corrections, 26 runs: 2 to 6 s each on 4 vCPUs, summing to 76 s.", "Its runs, timed or not, include those on the perfect crystal, and the semilocal search for the defect's structures."]}}